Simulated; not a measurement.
{"material": "TaC on 4H-SiC(000-1)", "family": "contacts to silicon carbide", "design": {"semiconductor": "4H-SiC", "face": "(000-1)", "contact": "TaC"}, "name": "TaC on 4H-SiC(000-1)", "semiconductor": "4H-SiC", "semiconductor_face": "(000-1)", "contact": "TaC", "contact_structure": "rock salt", "contact_space_group": "Fm-3m", "spin": "none, so any magnetic order is left out", "terminating_element": null, "segregated_element": null, "method": "Periodic cells of alternating semiconductor and contact, each with two interfaces and its own orientation of the contact, which takes the strain. The learned potential PET-MAD chose each cell's endings and arrangement. Our DFT code then relaxed all but the semiconductor's middle in r²SCAN (PAW, 480 eV). A barrier joins r²SCAN's Fermi level to the bulk's HSE06 band edges through the electrostatic potential in that middle, with spin–orbit coupling in the valence edge. It is the named face's, and the interface energy is the mean of that face's and the opposite one's. The interface energy is against the bulk semiconductor and the strained contact, whose strain energy is the learned potential's, at the chemical potentials given, which are in the middle of any range that is left free, and against the pure element for any added atoms. That with no reservoir has each cell at the potentials that favour it least, of those that the two crystals allow. A relaxation has settled once its forces are under 0.12 eV/Å and the next step promises under 0.03 eV, or once they are under 0.35 eV/Å and two steps have gained under 0.03 eV.", "check_against_measurements": {"summary": "This method failed its comparison with measurements on such contacts. Against 8 published barriers of cleanly laid or reacted contacts on bare 6H-SiC, it was 0.39 eV off (root mean square), and 0.18 eV too high on average. Seven more, on oxygen-covered 3C-SiC, were 0.71 eV too low. Over all 15, the difference between two contacts was 0.51 eV off, which is worse than the 0.41 eV of predicting none, and had the right sign in only 12 of 23 pairs that differ by 0.2 eV or more. Most compounds, and interface energies, are unchecked. The calculated gaps are 0.11 to 0.14 eV under the measured ones in Hara's thesis (Kyoto University). So these values are this method's, and aren't known to be a real contact's.", "properties": {}}, "notes": ["with one cell, the barrier is that of the arrangement found, and another search could give a different one", "on this polar face the barrier is rough, as the potential's slope in the semiconductor's middle is followed in a straight line to the face", "every interface is clean and at 0 K; the search lets the outer 3 to 4 Å of each crystal mix, which for a reactive metal can take up most or all of the contact, as that may be only 11 Å thick", "the search is short and can miss the lowest arrangement, and the barriers have no image lowering or band bending", "the k-mesh is shifted to leave out the zone's centre, so states at a band's very edge aren't sampled; a negative barrier means that the Fermi level lies in the band, and its size is rough", "VASP supplied the band edges' small steps from the k-mesh to the true extrema, and the spin–orbit shift", "the search could add or remove outer atoms, so the element that meets the contact needn't be the one that usually ends this face"], "electron_barrier_eV": 0.3, "hole_barrier_eV": 2.84, "hse06_band_gap_eV": 3.14, "interface_energy_J_per_m2": 1.85, "interface_energy_with_no_reservoir_J_per_m2": 2.55, "values_are": "means over the cells", "cells_without_a_result": 0, "barrier_standard_error_eV": 0.27, "barrier_standard_error_is": "from the 0.27 eV by which such a contact's cells usually scatter", "chemical_potentials_against_the_elements_eV": {"Si": -0.36, "C": -0.36, "Ta": -1.13}, "cells": [{"contact_face": "(111)", "contact_strains_percent": [-2.5, -2.5], "area_angstrom2": 24.6, "formula": "C39Si27Ta18", "electron_barrier_eV": 0.3, "hole_barrier_eV": 2.84, "interface_energy_J_per_m2": 1.85, "rough_electron_barrier_at_the_opposite_face_eV": 0.22, "k_mesh": [6, 6, 1], "largest_force_eV_per_angstrom": 0.044, "relaxation_settled": true, "thickest_mixed_layer_angstrom": 0.0, "contact_atoms": 33, "contact_atoms_over_3.6_angstrom_from_the_semiconductors": 24, "structure_from_the_learned_potential": {"lattice_angstrom": [[4.614, 2.664, 0.0], [-4.614, 2.664, 0.0], [1.541, 0.882, 37.2]], "species": ["Ta", "Ta", "Ta", "C", "C", "C", "Ta", "Ta", "Ta", "Si", "Si", "Si", "C", "C", "C", "Si", "Si", "Si", "C", "C", "C", "Si", "Si", "Si", "C", "C", "C", "Si", "Si", "Si", "C", "C", "C", "Si", "Si", "Si", "C", "C", "C", "Si", "Si", "Si", "C", "C", "C", "Si", "Si", "Si", "C", "C", "C", "Si", "Si", "Si", "C", "C", "C", "Si", "Si", "Si", "Ta", "Ta", "Ta", "C", "C", "C", "Ta", "Ta", "Ta", "C", "C", "C", "Ta", "Ta", "Ta", "C", "C", "C", "Ta", "Ta", "Ta", "C", "C", "C"], "cartesian_positions_angstrom": [[0.005, 1.781, -15.002], [1.543, 4.445, -15.002], [-1.533, 4.445, -15.002], [-1.535, 2.668, -13.717], [0.003, 5.332, -13.717], [1.54, 2.668, -13.717], [3.075, 3.558, -12.438], [-0.001, 3.558, -12.438], [-3.077, 3.558, -12.438], [-1.537, 2.664, -10.36], [0.002, 5.328, -10.36], [1.539, 2.665, -10.36], [0.0, 3.552, -9.772], [3.077, 3.552, -9.772], [-3.075, 3.553, -9.771], [-1.537, 0.892, -7.861], [-0.0, 3.554, -7.861], [-3.074, 3.553, -7.861], [-1.537, 4.443, -7.263], [1.538, 4.441, -7.264], [0.002, 1.778, -7.264], [0.001, 1.778, -5.347], [1.537, 4.441, -5.347], [-1.538, 4.442, -5.346], [1.538, 0.889, -4.732], [-1.538, 0.891, -4.732], [-0.001, 3.553, -4.732], [1.538, 0.888, -2.832], [-1.538, 0.888, -2.832], [0.0, 3.552, -2.832], [-1.538, 2.664, -2.209], [0.0, 0.0, -2.209], [1.538, 2.664, -2.209], [-1.538, 2.664, -0.315], [0.0, 0.0, -0.315], [1.538, 2.664, -0.315], [1.538, 0.888, 0.315], [-1.538, 0.888, 0.315], [0.0, 3.552, 0.315], [1.538, 0.888, 2.203], [-1.538, 0.888, 2.203], [0.0, 3.552, 2.203], [0.0, 1.776, 2.826], [1.538, 4.44, 2.826], [-1.538, 4.44, 2.826], [-0.0, 1.775, 4.714], [1.538, 4.439, 4.714], [-1.539, 4.438, 4.714], [1.537, 0.887, 5.359], [-1.538, 0.886, 5.359], [-0.0, 3.551, 5.359], [-1.538, 0.885, 7.236], [-0.0, 3.549, 7.236], [1.538, 0.886, 7.236], [0.001, -0.002, 7.872], [-1.538, 2.66, 7.872], [1.537, 2.662, 7.872], [0.003, 0.001, 9.739], [-1.535, 2.665, 9.739], [1.541, 2.665, 9.739], [1.545, 0.889, 11.672], [0.007, 3.552, 11.672], [-1.531, 0.889, 11.672], [-1.531, 4.437, 12.923], [-3.068, 1.773, 12.923], [0.007, 1.773, 12.923], [1.547, 2.66, 14.24], [-1.528, 2.66, 14.24], [-4.604, 2.66, 14.24], [-3.068, 3.548, 15.563], [-1.53, 0.884, 15.563], [0.008, 3.548, 15.563], [-3.067, 1.774, 16.906], [-1.53, 4.438, 16.906], [0.008, 1.774, 16.906], [1.545, 2.661, 18.216], [-1.53, 2.661, 18.216], [-4.606, 2.661, 18.216], [-3.067, 3.548, 19.521], [-1.529, 0.885, 19.521], [0.009, 3.548, 19.521], [-3.068, 1.773, 20.87], [-1.53, 4.437, 20.87], [0.008, 1.773, 20.87]]}, "structure_relaxed_in_r2scan": {"lattice_angstrom": [[4.614, 2.664, 0.0], [-4.614, 2.664, 0.0], [1.54, 0.87, 37.238]], "species": ["Ta", "Ta", "Ta", "C", "C", "C", "Ta", "Ta", "Ta", "Si", "Si", "Si", "C", "C", "C", "Si", "Si", "Si", "C", "C", "C", "Si", "Si", "Si", "C", "C", "C", "Si", "Si", "Si", "C", "C", "C", "Si", "Si", "Si", "C", "C", "C", "Si", "Si", "Si", "C", "C", "C", "Si", "Si", "Si", "C", "C", "C", "Si", "Si", "Si", "C", "C", "C", "Si", "Si", "Si", "Ta", "Ta", "Ta", "C", "C", "C", "Ta", "Ta", "Ta", "C", "C", "C", "Ta", "Ta", "Ta", "C", "C", "C", "Ta", "Ta", "Ta", "C", "C", "C"], "cartesian_positions_angstrom": [[-0.0, 1.788, -15.163], [1.538, 4.452, -15.163], [-1.538, 4.452, -15.163], [-1.538, 2.674, -13.799], [-0.0, 5.338, -13.799], [1.538, 2.674, -13.799], [3.075, 3.556, -12.509], [-0.0, 3.556, -12.509], [-3.076, 3.556, -12.509], [-1.539, 2.662, -10.4], [-0.001, 5.326, -10.4], [1.537, 2.662, -10.4], [-0.0, 3.55, -9.758], [3.075, 3.551, -9.758], [-3.077, 3.55, -9.758], [-1.538, 0.888, -7.875], [-0.0, 3.552, -7.875], [-3.076, 3.551, -7.875], [-1.538, 4.439, -7.252], [1.538, 4.439, -7.252], [-0.0, 1.776, -7.253], [0.0, 1.777, -5.355], [1.538, 4.44, -5.355], [-1.539, 4.441, -5.354], [1.538, 0.888, -4.723], [-1.538, 0.889, -4.723], [-0.001, 3.553, -4.723], [1.538, 0.888, -2.832], [-1.538, 0.888, -2.832], [0.0, 3.552, -2.832], [-1.538, 2.664, -2.209], [0.0, 0.0, -2.209], [1.538, 2.664, -2.209], [-1.538, 2.664, -0.315], [0.0, 0.0, -0.315], [1.538, 2.664, -0.315], [1.538, 0.888, 0.315], [-1.538, 0.888, 0.315], [0.0, 3.552, 0.315], [1.538, 0.888, 2.203], [-1.538, 0.888, 2.203], [0.0, 3.552, 2.203], [0.0, 1.776, 2.826], [1.538, 4.44, 2.826], [-1.538, 4.44, 2.826], [-0.002, 1.775, 4.721], [1.536, 4.439, 4.721], [-1.54, 4.439, 4.72], [1.536, 0.887, 5.352], [-1.54, 0.888, 5.352], [-0.002, 3.551, 5.352], [-1.538, 0.889, 7.241], [-0.0, 3.551, 7.241], [1.536, 0.889, 7.241], [-0.001, -0.001, 7.856], [-1.539, 2.665, 7.855], [1.539, 2.664, 7.855], [0.0, 0.003, 9.735], [-1.538, 2.667, 9.735], [1.538, 2.667, 9.735], [1.539, 0.886, 11.628], [0.001, 3.55, 11.628], [-1.537, 0.886, 11.628], [-1.537, 4.438, 12.896], [-3.075, 1.774, 12.896], [0.001, 1.774, 12.896], [1.539, 2.667, 14.241], [-1.537, 2.667, 14.241], [-4.612, 2.667, 14.24], [-3.074, 3.549, 15.53], [-1.536, 0.885, 15.53], [0.001, 3.549, 15.53], [-3.074, 1.775, 16.828], [-1.536, 4.439, 16.828], [0.002, 1.775, 16.828], [1.539, 2.662, 18.16], [-1.536, 2.662, 18.16], [-4.612, 2.662, 18.16], [-3.074, 3.548, 19.49], [-1.536, 0.885, 19.49], [0.001, 3.548, 19.49], [-3.074, 1.771, 20.802], [-1.536, 4.435, 20.802], [0.002, 1.771, 20.802]]}}], "notes_on_the_results": {"notes": ["the search could add or remove atoms at the chemical potentials given, as if from a reservoir, and the interface energy includes what that gained; had the two crystals been their only source, with pure elements left over, the same cells would give 2.55 J/m², or less if those elements reacted in turn"]}, "run_times": ["structure search with the learned potential PET-MAD, 2 runs (84 to 196 atoms): 395 to 879 s each on 16 vCPUs (AMD EPYC).", "r²SCAN relaxation in our DFT code (84 atoms): 206 s on 16 vCPUs (Intel Xeon).", "r²SCAN single point in our DFT code (84 atoms): 187 s on 16 vCPUs (Intel Xeon)."]}